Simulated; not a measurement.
{"formula": "CsRbSiSeS2", "space_group": "C2/m", "property": "orbital make-up of the electronic states", "method": {"name": "r²SCAN+rVV10, with Löwdin's projections of the states", "program": "our DFT code", "known_error": "In our tests on 61 crystals, our DFT code and VASP agreed within 0.05 eV on a centre and 1 point on a share nine times in ten, but another choice of orbitals often changes a share by 10 to 60% of itself, and typically moves a centre by 0.1 eV, or by 0.3 for an early metal's d and 0.7 for a metal's p."}, "notes": ["Our DFT code projects the states on free atoms' orbitals, made orthogonal by Löwdin's method, and our own script averages over energy, so counts and shares are approximate.", "A shell's centre is the mean energy of the middle 80% of its filled states, over all its element's atoms, and its marks are the means around their 10% and 90% points. Its count includes its share of the bonds, so a formally empty shell has one too.", "Energies are from the valence-band top, and states are counted down to −17 eV. A shell may have gaps between its marks, so its centre is a mean and needn't be a level. Weight in a distant band can pull a mark far out, and the centre too.", "The shares of the highest filled and the lowest empty state are means over any states that are degenerate with them. Those within 0.3 eV can differ, since a flatter band nearby can outweigh that state.", "The empty d shell of Cs isn't projected on, so the other atoms' shares take in part of that weight.", "These states are calculated without spin–orbit coupling, which would split Cs 5p, Rb 4p and Se 4p.", "The remaining notes are on the crystal's structure and ground state.", "The gap in r²SCAN+rVV10 is typically 20 to 30% too narrow, by our tests."], "caution": "Some of these results are doubtful; see the notes after them.", "structure": {"cell": {"a": 13.778, "b": 7.08, "c": 9.968, "beta": 127.37}, "sites": [["Cs", "4i", 0.1979, 0, 0.8083], ["Rb", "4i", 0.4163, 0, 0.6492], ["Si", "4i", 0.1143, 0, 0.1795], ["Se", "4i", 0.2981, 0, 0.2388], ["S", "4g", 0, 0.2285, 0], ["S", "4i", 0.1133, 0, 0.3859]], "relaxed_in": "r²SCAN+rVV10", "starting_structure": "a calculated one from the Open Quantum Materials Database"}, "values": {"filled_shells": {"Cs 5p": {"electrons_per_atom": 6.0, "centre_eV": -7.7, "lower_mark_eV": -7.8, "upper_mark_eV": -7.5}, "Rb 4p": {"electrons_per_atom": 6.0, "centre_eV": -10.26, "lower_mark_eV": -10.4, "upper_mark_eV": -10.2}, "Si 3p": {"electrons_per_atom": 2.2, "centre_eV": null, "lower_mark_eV": null, "upper_mark_eV": -2.5}, "Se 4p": {"electrons_per_atom": 5.0, "centre_eV": -1.14, "lower_mark_eV": -4.0, "upper_mark_eV": -0.2}, "S 3p": {"electrons_per_atom": 4.9, "centre_eV": -2.09, "lower_mark_eV": -5.4, "upper_mark_eV": -0.4}}, "shares_within_0.3_eV_of_the_valence_band_top_percent": {"Se 4p": 59, "S 3p": 38, "the rest": 4}, "shares_within_0.3_eV_of_the_conduction_band_bottom_percent": {"S 3p": 24, "Si 3p": 14, "Se 4p": 5, "the rest": 56}, "shares_of_the_highest_filled_state_percent": {"Se 4p": 69, "S 3p": 28, "the rest": 3}, "shares_of_the_lowest_empty_state_percent": {"S 3p": 23, "Si 3p": 15, "Se 4p": 3, "the rest": 60}}, "ground_state": {"method": "r²SCAN+rVV10", "program": "our DFT code", "energy_above_hull_meV_per_atom": 5, "magnetic_order": "none"}, "notes_on_the_results": {"notes": ["Part of Si 3p lies far down, among the s bands, which pull its lower mark down to −12.6 eV, and can pull its centre too, which comes out at −6.25 eV, so neither is given as a value.", "The highest energy at which Cs 5p holds most of the states is −7.52 eV, and the next band begins 0.70 eV above that. The highest energy at which Rb 4p holds most of the states is −10.12 eV, and the next band begins 2.25 eV above that.", "The rest of the states lies in shells that aren't named, such as most elements' outer s, or in no orbital, as between the atoms. At the conduction-band bottom it is so large that the named shells are a poor description. Most metals' empty p shells aren't projected on, so their neighbours' counts and shares take in part of that weight."]}, "run_times": {"this_property": ["Our DFT code, r²SCAN+rVV10 single point with density of states (12 atoms, 5×5×5 k-mesh, 10×10×10 k-mesh for the density of states): 2.0 min on 16 vCPUs (Intel Xeon)."]}}